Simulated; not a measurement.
{"formula": "CsKBiO3", "space_group": "C2/c", "property": "band gap", "method": {"name": "HSE06, without phonons or spin–orbit coupling, but for the values that name the coupling", "program": "dft", "known_error": "In our tests HSE06 closed several narrow gaps, of up to 0.3 eV, and an optical one of 0.75 eV. A zero can also be false where the real crystal has a lower symmetry."}, "notes": ["The calculation keeps the crystal's symmetry, so it could miss a gap that needs orbitals or charges to order, or atoms to pair."], "caution": "The crystal's structure or ground state is in some doubt; see the notes after the results.", "values": {"band_gap_eV": 0.0, "band_gap_with_spin_orbit_eV": 0.0}, "structure": {"cell": {"a": 6.534, "b": 12.763, "c": 6.364, "beta": 97.48}, "sites": [["Cs", "4e", 0, 0.2536, 0.25], ["K", "4e", 0, 0.5805, 0.25], ["Bi", "4e", 0, 0.9442, 0.25], ["O", "4e", 0, 0.7827, 0.25], ["O", "8f", 0.2057, 0.0264, 0.4978]], "relaxed_in": "r²SCAN", "starting_structure": "a calculated one from the Alexandria database"}, "ground_state": {"method": "r²SCAN", "program": "dft", "energy_above_hull_meV_per_atom": 69, "band_gap_eV": 0.0, "band_gap_with_spin_orbit_eV": 0.0, "magnetic_order": "none"}, "notes_on_the_results": {"notes": ["The valence and conduction bands overlap, by at least 0.08 eV.", "When HSE06 is made self-consistent with spin–orbit coupling, any gap is still under 0.05 eV.", "The remaining notes are on the crystal's structure and ground state.", "The ground state's bands, in r²SCAN, touch or overlap only slightly, and that functional can close a real gap."]}, "run_times": {"this_property": ["HSE06 single point with band energies (12 atoms, 64 k-points, bands at 2 k-points): 35 s on 16 vCPUs (Intel Xeon).", "HSE06+SOC single point (12 atoms, 64 k-points): 6.2 min on 16 vCPUs (Intel Xeon).", "Together these used 1.8 vCPU-hours."]}}